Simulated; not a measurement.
{"formula": "Ni2GaSi3", "space_group": "C222_1", "property": "Bader charges", "method": {"name": "r²SCAN, with Bader's analysis of the density", "program": "our DFT code", "known_error": "In our tests on over 100 crystals, our DFT code's and VASP's mean charges of an element differed by 0.01 e in the median, and by about 0.3 e at most, in perchlorates, where our DFT code's match a calculation with all the electrons."}, "notes": ["A Bader charge is not an oxidation state: in a salt it's usually smaller, and in an alloy it also counts how the atoms share the space.", "Our own script averages the atoms' charges, and gives any maximum of the density on a bond between two like atoms of a non-metal or metalloid to those atoms.", "Electrons between the atoms, as in an electride, count as an atom's unless the density has a maximum there."], "values": {"mean_charges_e": {"Ni": -0.7, "Ga": 0.53, "Si": 0.29}, "mean_basin_volumes_Å3": {"Ni": 12.4, "Ga": 12.3, "Si": 13.6}}, "structure": {"cell": {"a": 5.472, "b": 10.427, "c": 5.468}, "sites": [["Ni", "4b", 0, 0.1343, 0.25], ["Ni", "4b", 0, 0.3647, 0.25], ["Ga", "4a", 0.2552, 0, 0], ["Si", "4a", 0.7568, 0, 0], ["Si", "8c", 0.155, 0.2485, 0.594]], "relaxed_in": "r²SCAN", "starting_structure": "a calculated one, made by putting other elements into a structure from the Materials Project or the Crystallography Open Database and relaxing it with the learned potential PET-OMat"}, "ground_state": {"method": "r²SCAN", "program": "our DFT code", "energy_above_hull_meV_per_atom": 59, "magnetic_order": "none"}, "notes_on_the_results": {"notes": ["The remaining notes are on the crystal's structure and ground state.", "The crystal lies 59 meV per atom above another structure of this formula, one from our own calculations in space group P-4m2."]}, "run_times": {"this_property": ["Our DFT code, r²SCAN single point with Bader charges (12 atoms, 640 k-points): 26 s on 16 vCPUs (AMD EPYC)."]}}